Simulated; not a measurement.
{"formula": "C11H11N3S2", "space_group": "P-1", "property": "spin–orbit splittings at the band edges", "method": {"name": "r²SCAN with spin–orbit coupling", "program": "dft", "known_error": "In our tests on 11 semiconductors with no atom heavier than tellurium, r²SCAN's split-off energies were typically 5% under the measured ones (in Carrier and Wei, arXiv:cond-mat/0403409), while its gaps are usually too narrow, and its spin splittings have had only one test against measurement (Sakano et al., arXiv:1205.3005)."}, "notes": ["The bands, and so the gap, were made self-consistent with spin–orbit coupling, with no atom moved.", "The crystal has an inversion, which with time reversal keeps every level twofold, so no band's spins are split.", "Coordinates of k are in the reciprocal axes of the conventional cell.", "The remaining notes are on the crystal's structure and ground state.", "In a crystal of molecules, the gap in r²SCAN+rVV10 was typically 35 to 45% narrower than by G₀W₀ in our tests."], "structure": {"cell": {"a": 6.522, "b": 8.012, "c": 11.233, "alpha": 84.7, "beta": 77.43, "gamma": 71.12}, "sites": [["C", "2i", 0.0131, 0.2182, 0.4921], ["C", "2i", 0.0672, 0.3271, 0.395], ["C", "2i", 0.1475, 0.1592, 0.5778], ["C", "2i", 0.2358, 0.8348, 0.9355], ["C", "2i", 0.2552, 0.3787, 0.3831], ["C", "2i", 0.3368, 0.2087, 0.5663], ["C", "2i", 0.3181, 0.4937, 0.277], ["C", "2i", 0.3205, 0.7387, 0.8133], ["C", "2i", 0.3891, 0.3185, 0.4694], ["C", "2i", 0.4011, 0.3554, 0.0765], ["C", "2i", 0.4749, 0.8165, 0.093], ["H", "2i", 0.0386, 0.624, 0.6712], ["H", "2i", 0.1021, 0.0761, 0.6541], ["H", "2i", 0.1341, 0.8213, 0.4981], ["H", "2i", 0.099, 0.797, 0.9926], ["H", "2i", 0.1886, 0.9778, 0.9238], ["H", "2i", 0.1726, 0.5791, 0.244], ["H", "2i", 0.2072, 0.672, 0.7978], ["H", "2i", 0.3449, 0.8298, 0.7368], ["H", "2i", 0.4009, 0.5788, 0.3043], ["H", "2i", 0.4442, 0.1603, 0.6319], ["H", "2i", 0.4648, 0.6405, 0.5394], ["N", "2i", 0.2169, 0.4211, 0.0368], ["N", "2i", 0.429, 0.7712, 0.9914], ["N", "2i", 0.4669, 0.3913, 0.1741], ["S", "2i", 0.2542, 0.318, 0.9053], ["S", "2i", 0.3093, 0.9677, 0.1923]], "relaxed_in": "r²SCAN+rVV10", "starting_structure": "a measured one from the Crystallography Open Database"}, "values": {"r²SCAN_gap_without_the_coupling_eV": 2.97, "r²SCAN_gap_with_the_coupling_eV": 2.97, "valence_top_at": "near k = (0.13, −0.29, 0.5)", "conduction_bottom_at": "Γ", "valence_spin_splitting_meV": 0, "valence_spin_splitting_coefficient_α_eV_Å": 0, "conduction_spin_splitting_meV": 0, "conduction_spin_splitting_coefficient_α_eV_Å": 0}, "ground_state": {"method": "r²SCAN+rVV10", "program": "dft", "energy_above_hull_meV_per_atom": 214, "magnetic_order": "none"}, "notes_on_the_results": {"notes": ["Without the coupling, neither edge is a threefold level that lies clear of the other bands, so no split-off energy is given."]}, "run_times": {"this_property": ["r²SCAN single point, 2 runs (54 atoms): 8 s (18 k-points) and 30 s (90 k-points) on 16 vCPUs (Intel Xeon).", "r²SCAN single point with band energies, 3 runs (54 atoms, 18 k-points): from 6 s (bands at 22 k-points) to 36 s (bands at 110 k-points) on 16 vCPUs, summing to 57 s.", "r²SCAN+SOC single point with band energies (54 atoms, 18 k-points, with a search for the band edges over many further k-points): 54 s on 16 vCPUs (Intel Xeon).", "Together these used 40 vCPU-minutes."]}}